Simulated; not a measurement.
{"formula": "Mn2GaC", "space_group": "R-3m", "property": "Bader charges", "method": {"name": "r²SCAN, with Bader's analysis of the density", "program": "our DFT code", "known_error": "In our tests on over 100 crystals, our DFT code's and VASP's mean charges of an element differed by 0.01 e in the median, and by about 0.3 e at most, in perchlorates, where our DFT code's match a calculation with all the electrons."}, "notes": ["A Bader charge is not an oxidation state: in a salt it's usually smaller, and in an alloy it also counts how the atoms share the space.", "Our own script averages the atoms' charges, and gives any maximum of the density on a bond between two like atoms of a non-metal or metalloid to those atoms.", "Electrons between the atoms, as in an electride, count as an atom's unless the density has a maximum there.", "The remaining notes are on the crystal's structure and ground state.", "r²SCAN can give a metal moments that are too large, or that the real one lacks, and can choose the wrong order."], "caution": "The crystal's structure or ground state is in some doubt; see the notes after the results.", "structure": {"cell": {"a": 2.871, "c": 19.019}, "sites": [["Mn", "6c", 0, 0, 0.2232], ["Ga", "3a", 0, 0, 0], ["C", "3b", 0, 0, 0.5]], "relaxed_in": "r²SCAN", "starting_structure": "a calculated one from the Alexandria database"}, "values": {"mean_charges_e": {"Mn": 0.82, "Ga": -0.27, "C": -1.37}, "mean_basin_volumes_Å3": {"Mn": 9.9, "Ga": 16.2, "C": 9.3}}, "ground_state": {"method": "r²SCAN", "program": "our DFT code", "energy_above_hull_meV_per_atom": 28, "magnetic_order": "antiferromagnetic"}, "notes_on_the_results": {"notes": ["The remaining notes are on the crystal's structure and ground state.", "The crystal lies 28 meV per atom above another structure of this formula, one built by analogy with a form of Cr₂GaC, in space group P6_3/mmc."]}, "run_times": {"this_property": ["Our DFT code, r²SCAN single point with Bader charges (8 atoms, 1,323 k-points, spin-polarised): 18 s on 16 vCPUs (Intel Xeon)."]}}